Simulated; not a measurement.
{"property": "adsorption energy", "adsorbate": "CF4", "adsorbate_name": "carbon tetrafluoride", "adsorbate_formula": "CF4", "surface": "Ru(0001), with a full layer of H in fcc hollows", "series": ["Adsorption of the fluoromethanes on Ru(0001), with a full layer of H in fcc hollows, changing the number of F", "Adsorption of the fluorocarbons on Ru(0001), with a full layer of H in fcc hollows, changing the carbon frame", "Adsorption of CFx on Ru(0001), with a full layer of H in fcc hollows, changing the number of F", "Adsorption of compounds of C on Ru(0001), with a full layer of H in fcc hollows, changing the ligands", "Adsorption of the compounds MF4 on Ru(0001), with a full layer of H in fcc hollows, changing the central atom M", "Adsorption of CF4 on Ru(0001), changing how the surface is ended"], "definition": "The energy of the slab with one adsorbate, less those of the relaxed clean slab and the free adsorbate, so that a negative one means binding. It has no zero-point, thermal or spin–orbit term.", "method": "Plane-wave PAW DFT, with a dipole correction and Gaussian smearing of 0.2 eV, extrapolated to none. r²SCAN+rVV10 relaxed the slabs at a cutoff of 570 eV with a shifted 2×2 mesh, and their energies are single points with a shifted 3×3 mesh. rev-vdW-DF2 and vdW-DF2 each relaxed the lowest structure and its references again, with no search of its own (so a looser form may be lower in it) and with the slab scaled to its own lattice, at 510 eV (570 for vdW-DF2). The free adsorbate is in a box, at Γ with 0.01 eV of smearing. The DFT code's cutoffs are the middle of a smooth edge, and its single points have its search for lower electronic states. The slab's runs have no spin.", "slab": "The slab was cut from the bulk crystal, with 4 atomic layers. The lowest 2 are held at the bulk's places. Its cell has 64 Ru and 16 H, and one adsorbate on one side, which is 0.99 per nm².", "search": "The learned potential PET-MAD with D3 and another learned potential proposed poses from 208 starts and 48 further moves. DFT took a few steps in 10 trials, and went on to relax 4. The search was for the whole molecule, and didn't look for its reactions, whose products may lie much lower. Starts were put in contact, so a barrier may lie between the gas and a structure here.", "known_errors": "This sort of face wasn't checked against measurements. On others r²SCAN+rVV10 mostly bound small adsorbates too strongly, with mean errors of 23% for atoms, radicals and CO on bare metals, 31% for other molecules there and 41% on bare conducting compounds. Against the RPA on its own structures, on Cu, Ru, Mo and TiN, r²SCAN+rVV10 bound molecules more strongly by 0.42 eV on average (44%, in 38 cases), and atoms and radicals by 0.45 eV (12%, in 17). rev-vdW-DF2 did so by 21% and 13%. In 70 random cases, two searches that were at least as thorough as this one differed by over 0.05 eV in five (by up to 1.2 eV, or about 50%), and in a sixth only one of them found a minimum with the molecule whole. So a lower structure is missed in a few per cent or more. In 25 cases, 1.3 to 2 times the area moved the energy by 0.02 eV on average (1%), and 0.19 at most. On ten metallic faces two more held layers moved CO's and O's energies by 0.06 eV on average (2%), and by 0.13 at most.", "adsorption_energy_eV": {"r²SCAN+rVV10": -0.22, "rev-vdW-DF2": -0.16, "vdW-DF2": -0.18}, "agreement": "The 3 functionals agree on the sign. They span 0.06 eV, or 27% of r²SCAN+rVV10's value.", "in_r²SCAN+rVV10": {"geometry": {"about": "A bond here is a distance within 0.4 Å of the sum of two covalent radii, or 0.3 Å with H.", "binding": "No atom of it is within bonding distance of the surface, and it has no ordinary hydrogen bond.", "pair_that_comes_nearest_to_a_bond_ang": {"adsorbate F to surface Ru": 3.64}, "height_of_its_lowest_F_over_the_outermost_Ru_ang": 3.63, "its_most_changed_bonds_free_and_adsorbed_ang": {"C–F": [[1.324, 1.323], [1.324, 1.325], [1.324, 1.325], [1.324, 1.325]]}, "largest_move_in_the_slab_but_for_H_ang": {"Ru": 0.0}, "shortest_distance_to_its_periodic_images_ang": 8.62}, "parts_of_the_energy_eV": {"straining_the_slab": 0.0, "straining_the_adsorbate": 0.0, "joining_the_two_in_those_shapes": -0.22}, "rVV10's_term_within_the_whole_eV": -0.18, "bader_charges_e": {"net_on_the_adsorbate's_atoms": -0.03}, "dipole_of_the_free_adsorbate_debye": 0.0, "work_function_clean_and_covered_eV": [5.08, 5.02], "d_band_centre_of_the_clean_site_from_the_fermi_level_eV": {"Ru": -1.82}, "vibrations": {"about": "Harmonic and unscaled. The slab is fixed. Modes against the surface are rough, and those under 100 cm⁻¹ aren't listed.", "free_per_cm": [1242, 1238, 1238, 901, 623, 623, 623, 429, 429], "adsorbed_per_cm": [1242, 1225, 1224, 899, 622, 622, 621, 429, 429], "change_of_zero_point_energy_on_adsorption_eV": 0.01}, "structure": {"about": "In Å, from the slab's nearest atom, with z along the outward normal.", "cell_ang": [[10.788, 0.0, 0.0], [-5.394, 9.343, 0.0], [0.0, 0.0, 24.0]], "adsorbate": ["C -0.03 1.53 3.04", "F -0.03 1.53 4.37", "F -1.11 0.91 2.60", "F -0.03 2.78 2.60", "F 1.05 0.91 2.60"], "nearest_atoms_of_the_slab": ["H 0.00 0.00 0.00", "H -1.35 2.34 0.00", "H 1.35 2.34 0.00", "H -2.70 0.00 0.01", "H 2.70 0.00 0.01", "H 0.00 4.68 0.01", "Ru -1.35 0.78 -1.03", "Ru 1.35 0.78 -1.03", "Ru 0.00 3.12 -1.03", "H -1.35 -2.33 0.01"]}}, "as_the_other_functionals_relaxed_it": {"rev-vdW-DF2": {"lattice_longer_by_percent": 0.5, "distance_from_its_F_to_Ru_ang": 3.81}, "vdW-DF2": {"lattice_longer_by_percent": 3.6, "distance_from_its_F_to_Ru_ang": 3.79}}, "orbital_levels_from_the_vacuum_eV": {"about": "An empty level within 1.2 eV of the vacuum is left out.", "r²SCAN+rVV10": {"free_adsorbate": {"highest_filled": -10.92}}}, "runs_below": "They are those on the slab with its adsorbate, and any that ran out of memory. The references' had like inputs, and are left out with their warnings. The first steps were stopped after six on purpose, which the DFT code can call a failure.", "run_times": ["relaxations with a learned potential, and not DFT (85 atoms): 22 s on one shared H100.", "search for poses with the learned potential PET-MAD-S 1.6.0 and D3 (85 atoms): 575 s on 16 vCPUs (Intel Xeon).", "r²SCAN+rVV10 first steps from several poses in the DFT code, 3 runs (85 atoms): 1,149 to 2,322 s each on 8 vCPUs (Intel Xeon).", "r²SCAN+rVV10 relaxation, 2 runs (85 atoms): 63 to 384 s each on 8 vCPUs (AMD EPYC).", "r²SCAN+rVV10 forces at displaced structures, for vibrations, in the DFT code (85 atoms): 2,347 s on 8 vCPUs (Intel Xeon).", "r²SCAN+rVV10 single point, 4 runs (85 atoms): 289 to 758 s each on 8 vCPUs (AMD EPYC, Intel Xeon).", "rev-vdW-DF2 relaxation (85 atoms): 226 s on 8 vCPUs (AMD EPYC).", "rev-vdW-DF2 single point (85 atoms): 77 s on 8 vCPUs (AMD EPYC).", "vdW-DF2 relaxation (85 atoms): 266 s on 8 vCPUs (AMD EPYC).", "vdW-DF2 single point (85 atoms): 130 s on 8 vCPUs (AMD EPYC)."]}